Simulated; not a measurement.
{"formula": "Ge2Sb2Te5", "space_group": "P-3m1", "property": "pair of antisites", "of": {"defect": "Ge and Sb on each other's sites", "charge": 0}, "method": {"name": "r²SCAN+rVV10 supercell, relaxed in a fixed cell", "program": "dft", "known_error": "It wasn't checked against measurement; in seven tests a larger cell changed it by up to 0.34 eV, and may change it by more where the two atoms aren't neighbours or leave their sites."}, "notes": ["Two nearby atoms of unlike elements, from among Ge, Sb and Te, were exchanged in a supercell of 63 atoms that repeats every 11.2 Å, and all atoms were relaxed in the fixed cell.", "Only the neutral defect was calculated, though in a crystal with a gap a charged one may cost less.", "An element's sites are numbered in the order in which the structure lists them.", "The values leave out spin–orbit coupling.", "The remaining notes are on the crystal's structure and ground state.", "A crystal with this formula and space group has been made, but this one began from another, predicted structure, and needn't have the same arrangement of atoms.", "Without spin–orbit coupling, a narrow gap in r²SCAN+rVV10 of a compound of Sb, Te, Hg or Tl can be too wide as well as too narrow.", "With spin–orbit coupling a gap in r²SCAN+rVV10 is usually too narrow, so it needn't be nearer the real one than the gap without."], "values": {"energy_to_exchange_two_nearby_atoms_eV": 0.06}, "structure": {"cell": {"a": 4.246, "c": 17.214}, "sites": [["Ge", "2d", "1/3", "2/3", 0.0993], ["Sb", "2c", 0, 0, 0.3134], ["Te", "1a", 0, 0, 0], ["Te", "2d", "1/3", "2/3", 0.4126], ["Te", "2d", "1/3", "2/3", 0.8038]], "relaxed_in": "r²SCAN+rVV10", "starting_structure": "a calculated one from the Materials Project"}, "ground_state": {"method": "r²SCAN+rVV10", "program": "dft", "energy_above_hull_meV_per_atom": 17, "magnetic_order": "none"}, "notes_on_the_results": {"notes": ["The cheapest pair is Ge–Sb (4.43 Å), whose exchange takes 0.06 eV.", "The mean distance to the atoms that were nearest to each site goes from 2.98 to 3.05 Å with Sb on Ge's site (6 Te, which end at 2.95 to 3.14 Å) and from 3.08 to 3.02 Å with Ge on Sb's site (6 Te, which end at 2.81 to 3.23 Å).", "The crystal's gap in r²SCAN+rVV10 is 0.30 eV, and the swap leaves no level deep in it, and no free electrons or holes.", "The final run's finer k-points raised the swap's energy by 0.14 eV, which is included. The swap is set against the supercell relaxed without it, which lies 0.04 eV under the undistorted crystal. A learned potential (PET-OMat) gave DFT its first guesses, and found no other low minimum by pushing the atoms around this pair, leaving aside any in which it goes back. Also relaxed: Sb–Te2 (2.99 Å), 0.86 eV higher. Further pairs were relaxed only with that potential, which puts Sb–Te3 (3.17 Å), Ge–Te3 (2.96 Å), Sb–Te1 (5.39 Å) and 2 more higher, though it can misrank them."]}, "run_times": {"this_property": ["The learned potential PET-OMat, relaxations of a supercell with an antisite pair (63 atoms, 7 defect positions): 28 s on 16 vCPUs (Intel Xeon).", "r²SCAN+rVV10 relaxation in a fixed cell, 3 runs (63 atoms, 9 k-points): from 2.2 min (7 steps) to 5.8 min (11 steps) on 16 vCPUs (AMD EPYC), summing to 11 min.", "r²SCAN+rVV10 single point, 6 runs (63 atoms): from 1.8 min to 3.4 min (both of those: 9 k-points, spin-polarised) on 16 vCPUs (AMD EPYC), summing to 13 min.", "r²SCAN+rVV10 single point, 2 runs (9 atoms): 11 s (63 k-points) and 19 s (168 k-points) on 4 vCPUs (AMD EPYC).", "Together these used 6.6 vCPU-hours.", "Its runs, timed or not, include those on the perfect crystal."]}}